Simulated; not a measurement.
{"formula": "Ti12Al3Ge", "space_group": "Pmmm", "property": "Bader charges", "method": {"name": "r²SCAN, with Bader's analysis of the density", "program": "our DFT code", "known_error": "In our tests on over 100 crystals, our DFT code's and VASP's mean charges of an element differed by 0.01 e in the median, and by about 0.3 e at most, in perchlorates, where our DFT code's match a calculation with all the electrons."}, "notes": ["Sites are numbered by element in the order of the structure's list, and are given only where an element's atoms differ by 0.05 e or more.", "A Bader charge is not an oxidation state: in a salt it's usually smaller, and in an alloy it also counts how the atoms share the space.", "Our own script averages the atoms' charges, and gives any maximum of the density on a bond between two like atoms of a non-metal or metalloid to those atoms.", "Electrons between the atoms, as in an electride, count as an atom's unless the density has a maximum there.", "The remaining notes are on the crystal's structure and ground state.", "r²SCAN can give a metal moments that are too large, or that the real one lacks, and can choose the wrong order."], "caution": "The crystal's structure or ground state is in some doubt; see the notes after the results.", "structure": {"cell": {"a": 5.129, "b": 5.099, "c": 10.171}, "sites": [["Ti", "2m", 0, 0.25, 0], ["Ti", "2n", 0, 0.251, 0.5], ["Ti", "2s", 0.5, 0, 0.1238], ["Ti", "2s", 0.5, 0, 0.3753], ["Ti", "4x", 0.2518, 0.5, 0.2529], ["Al", "1f", 0.5, 0.5, 0], ["Al", "2q", 0, 0, 0.2513], ["Ge", "1h", 0.5, 0.5, 0.5]], "relaxed_in": "r²SCAN", "starting_structure": "a calculated one from the Alexandria database"}, "values": {"mean_charges_e": {"Ti": 0.53, "Al": -1.51, "Ge": -1.9}, "charges_of_unlike_sites_e": {"Ti1": 0.49, "Ti2": 0.58, "Ti3": 0.52, "Ti4": 0.55, "Ti5": 0.54}, "mean_basin_volumes_Å3": {"Ti": 14.3, "Al": 23.1, "Ge": 24.5}}, "ground_state": {"method": "r²SCAN", "program": "our DFT code", "energy_above_hull_meV_per_atom": 62, "magnetic_order": "ferrimagnetic", "kind_of_order_is_decided_in_this_method": false}, "notes_on_the_results": {"notes": ["The remaining notes are on the crystal's structure and ground state.", "The magnetic order is undecided, since the lowest states are too close to rank with confidence."]}, "run_times": {"this_property": ["Our DFT code, r²SCAN single point with Bader charges (32 atoms, 192 k-points, spin-polarised): 2.0 min on 16 vCPUs (AMD EPYC)."]}}